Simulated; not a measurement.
{"formula": "Cd2Sn2SbP3", "space_group": "C2", "property": "Seebeck coefficient against doping and temperature", "of": {"carriers": "holes"}, "method": {"name": "Boltzmann equation at a constant relaxation time, on r²SCAN's bands with spin–orbit coupling and without rVV10", "program": "The DFT code and BoltzTraP2 26.3.1", "known_error": "In our tests on 18 doped crystals with gaps under 1 eV in r²SCAN, it missed 76 measured coefficients by 24 μV/K in the median, and nine in ten by under 100."}, "notes": ["BoltzTraP2 interpolated the bands from 394 k-points that symmetry leaves distinct, and misses further points near the edges by about 2 meV.", "Each mass is that of one parabolic band with as many holes and the same conductivity or Seebeck coefficient. Those are of the holes alone, and count the undoped crystal's own among them.", "The values without an axis are for grains of all orientations side by side. In so low a symmetry the axes are the conductivity's principal ones, which are found anew at each doping and temperature.", "While one sign of carrier conducts, the coefficient depends on how the relaxation time changes with energy, and not on its length. The second set of values has scattering in proportion to the density of states, which in doped crystals missed measurements by more, nearly always falling short, and sometimes had the wrong sign.", "Doping only moves the Fermi level in the static crystal's bands, which is crude at 10²¹ per cm³. Phonon drag and polarons are left out, and whether the crystal can be so doped or so heated isn't calculated."], "caution": "Some of these results are doubtful; see the notes after them.", "values": {"net_doping_per_cm3": [1e+18, 1e+19, 1e+20, 1e+21], "seebeck_coefficient_microvolt_per_K": {"300 K": [417, 243, 116, 48], "600 K": [505, 377, 206, 90], "900 K": [-40, 410, 271, 122]}, "seebeck_coefficient_with_scattering_by_density_of_states_microvolt_per_K": {"300 K": [281, 116, 48, 15], "600 K": [-217, 223, 102, 29], "900 K": [-260, -195, 135, 46]}, "seebeck_coefficient_by_axis_microvolt_per_K": {"best conducting": {"300 K": [393, 225, 116, 47], "600 K": [504, 371, 205, 88], "900 K": [-28, 410, 269, 120]}, "second": {"300 K": [437, 255, 113, 48], "600 K": [506, 378, 204, 90], "900 K": [-45, 409, 270, 123]}, "third": {"300 K": [438, 257, 118, 49], "600 K": [506, 385, 211, 92], "900 K": [-51, 412, 276, 126]}}, "conductivity_over_relaxation_time_1e18_per_ohm_m_s": {"300 K": [0.067, 0.62, 5.3, 43], "600 K": [0.057, 0.53, 5.0, 41], "900 K": [0.23, 0.5, 4.6, 39]}, "conductivity_over_relaxation_time_by_axis_1e18_per_ohm_m_s": {"best conducting": {"300 K": [0.093, 0.81, 6.3, 51], "600 K": [0.07, 0.65, 5.9, 49], "900 K": [0.25, 0.59, 5.4, 45]}, "second": {"300 K": [0.061, 0.59, 5.4, 41], "600 K": [0.056, 0.52, 4.9, 40], "900 K": [0.22, 0.49, 4.5, 37]}, "third": {"300 K": [0.048, 0.47, 4.3, 36], "600 K": [0.046, 0.43, 4.1, 35], "900 K": [0.2, 0.42, 3.8, 33]}}, "undoped_seebeck_coefficient_microvolt_per_K": {"300 K": -543, "600 K": -270, "900 K": -172}, "undoped_seebeck_coefficient_with_scattering_by_density_of_states_microvolt_per_K": {"300 K": -735, "600 K": -354, "900 K": -224}, "undoped_seebeck_coefficient_by_axis_microvolt_per_K": {"best conducting": {"300 K": -496, "600 K": -261, "900 K": -166}, "second": {"300 K": -565, "600 K": -272, "900 K": -175}, "third": {"300 K": -583, "600 K": -280, "900 K": -177}}, "undoped_conductivity_over_relaxation_time_1e18_per_ohm_m_s": {"300 K": 0.00017, "600 K": 0.038, "900 K": 0.29}, "undoped_conductivity_over_relaxation_time_by_axis_1e18_per_ohm_m_s": {"best conducting": {"300 K": 0.0002, "600 K": 0.043, "900 K": 0.33}, "second": {"300 K": 0.00017, "600 K": 0.038, "900 K": 0.29}, "third": {"300 K": 0.00015, "600 K": 0.033, "900 K": 0.26}}, "undoped_carriers_of_each_sign_per_cm3": {"300 K": 330000000000000.0, "600 K": 9.3e+16, "900 K": 9e+17}, "fermi_level_below_the_valence_band_top_eV": {"300 K": [-0.05, 0.02, 0.12, 0.33], "600 K": [-0.18, -0.06, 0.08, 0.31], "900 K": [-0.32, -0.17, 0.02, 0.29]}, "conductivity_mass_in_electron_masses": {"300 K": [0.42, 0.45, 0.53, 0.66], "600 K": [0.52, 0.53, 0.57, 0.68], "900 K": [0.6, 0.6, 0.62, 0.73]}, "seebeck_mass_in_electron_masses": {"300 K": [0.55, 0.64, 0.93, 1.6], "600 K": [0.92, 0.94, 1.1, 1.6], "900 K": [1.2, 1.2, 1.3, 1.5]}, "highest_power_factor_over_relaxation_time_1e10_W_per_m_K2_s": {"300 K": 9.8, "600 K": 33, "900 K": 58}, "doping_at_that_power_factor_per_cm3": {"300 K": 1e+21, "600 K": 1e+21, "900 K": 9e+20}, "seebeck_coefficient_at_that_power_factor_microvolt_per_K": {"300 K": 48, "600 K": 91, "900 K": 129}, "with_a_coefficient_of_at_least_100_microvolt_per_K": {"highest_power_factor_over_relaxation_time_1e10_W_per_m_K2_s": {"300 K": 7.5, "600 K": 33}, "doping_at_that_power_factor_per_cm3": {"300 K": 1e+20, "600 K": 8e+20}, "seebeck_coefficient_at_that_power_factor_microvolt_per_K": {"300 K": 101, "600 K": 101}}, "gap_of_these_bands_eV": 0.44}, "structure": {"cell": {"a": 13.273, "b": 6.029, "c": 6.097, "beta": 116.65}, "sites": [["Cd", "4c", 0.1358, 0, 0.8632], ["Sn", "4c", 0.1286, 0.5332, 0.3909], ["Sb", "2a", 0, 0.2603, 0], ["P", "2b", 0, 0.7672, 0.5], ["P", "4c", 0.2505, 0.2739, 0.7393]], "relaxed_in": "r²SCAN+rVV10", "starting_structure": "a calculated one from the Open Quantum Materials Database"}, "ground_state": {"method": "r²SCAN+rVV10", "program": "dft", "energy_above_hull_meV_per_atom": 25, "magnetic_order": "none"}, "notes_on_the_results": {"notes": ["The undoped crystal's own electrons and holes change the coefficient by 10 μV/K or more up to 10¹⁸ per cm³ at 600 K and up to 10¹⁹ at 900 K, and the second set's often at heavier doping and lower temperature too. Those values, of which some even have their sign reversed, hang on the gap, and on giving electrons and holes the same relaxation time. r²SCAN usually makes a gap too narrow. HSE06 gives these bands a gap of 0.79 eV.", "The bands have a gap of 0.44 eV, against a gap of 0.48 eV without spin–orbit coupling.", "Within 0.3 eV of their top, the valence bands have maxima at Γ (one valley) and at Γ (one valley, 0.07 eV lower).", "The undoped values hang on the gap, and the coefficient above all on the assumption that electrons and holes have the same relaxation time. At 300 and 600 K they hold only for a perfect crystal, since a real one's defects can outnumber so few carriers.", "The highest power factor is sought among the dopings of 10¹⁷ to 10²¹ per cm³ that give the coefficient the carriers' own sign, and leave the Fermi level within 0.5 eV of the gap. At 300 K it is still rising at one of those limits. At 300 and 600 K its coefficient is under 100 μV/K in size, so the carriers' own conduction of heat would leave a poor thermoelectric.", "The remaining notes are on the crystal's structure and ground state.", "In r²SCAN+rVV10, a gap as narrow as this crystal's is often half the real one, or less."]}, "run_times": {"this_property": ["r²SCAN single point, 2 runs (8 atoms): 21 s (50 k-points) and 29 s (200 k-points) on 4 vCPUs.", "r²SCAN single point with band energies, 2 runs (8 atoms, 120 k-points): 11 s (bands at 5 k-points) and 71 s (bands at 180 k-points) on 4 vCPUs.", "r²SCAN+SOC single point with band energies, 4 runs (8 atoms, 96 k-points): from 23 s (bands at 40 k-points) to 50 s (bands at 158 k-points) on 16 vCPUs (AMD EPYC), summing to 2.6 min.", "BoltzTraP2, band interpolation and Boltzmann transport (8 atoms, 10 bands, 394 irreducible k-points): 17 s on 4 vCPUs (AMD EPYC).", "BoltzTraP2, band interpolation and search for valleys (8 atoms, 10 bands, 394 irreducible k-points): 19 s on 4 vCPUs (AMD EPYC).", "Together these used 53 vCPU-minutes."]}}